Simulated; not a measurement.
{"formula": "FeNiRh6", "space_group": "P4/mmm", "property": "magnetic ground state among collinear orders", "method": {"name": "r²SCAN", "program": "dft", "known_error": "On metals of V to Ni other than oxides and halides in our tests, it told rightly whether a magnet has a net moment or is an antiferromagnet in 82 of 96, made strong magnets' net moments 14% too large on average, and gave moments to 13 of 22 that have no magnetic order. Its competing phases and elements may have used any of our builds. Put on one zero, their energies agreed within 0.13 meV per atom in nine of ten, but about one magnetic run in fifty ended in another state."}, "notes": ["The moments are spins alone, and a site's is that within a sphere whose radius is about 0.4 of its atom's shortest bond.", "A label such as Rh1 counts that element's sites, in the structure's order.", "Moments that are too large can reverse the polarisation's sign, as they do in iron.", "r²SCAN puts the magnetic metals Cr, Fe and Co too low in energy beside many of their compounds, so one that has been made can seem unstable, most of all where that element is among its competing phases.", "In our tests r²SCAN made most magnetic metals' net moments too large, a few by over half. A weak moment can be several times too large, and even a large one may not be real."], "caution": "Some of these results are doubtful; see the notes after them.", "values": {"magnetic_order": "ferromagnetic", "kind_of_order_is_decided_in_this_method": true, "net_moment_μB_per_formula_unit": 6.93, "magnetisation_T": 0.76, "site_moments_μB": {"Fe": 3.37, "Ni": 1.03, "Rh1": 0.48, "Rh2": 0.45, "Rh3": 0.47}, "spin_polarisation_at_fermi_level_percent": -29, "list_of_orders": [{"order": "parallel spins", "energy_meV_per_magnetic_atom": 0}, {"order": "spins opposed in none of the Fe–Fe pairs at 3.76 Å and half at 7.54 Å", "energy_meV_per_magnetic_atom": 9.4}, {"order": "spins opposed in none of the Fe–Fe pairs at 3.76 Å and all at 7.54 Å", "energy_meV_per_magnetic_atom": 26}, {"order": "spins opposed in half of the Fe–Fe pairs at 3.76 Å and none at 7.54 Å", "energy_meV_per_magnetic_atom": 73}, {"order": "spins opposed in all of the Fe–Fe pairs at 3.76 Å and none at 7.54 Å", "energy_meV_per_magnetic_atom": 86}]}, "structure": {"cell": {"a": 3.764, "c": 7.526}, "sites": [["Fe", "1a", 0, 0, 0], ["Ni", "1b", 0, 0, 0.5], ["Rh", "1c", 0.5, 0.5, 0], ["Rh", "1d", 0.5, 0.5, 0.5], ["Rh", "4i", 0, 0.5, 0.2526]], "relaxed_in": "r²SCAN", "starting_structure": "a calculated one from the Alexandria database"}, "ground_state": {"method": "r²SCAN", "program": "dft", "energy_above_hull_meV_per_atom": 35}, "notes_on_the_results": {"notes": ["By their coarse meshes of k-points, the list's energies can be several meV off.", "The polarisation is averaged over about 0.1 eV, and is negative since it favours the minority spin.", "This is the lowest state found from nine collinear starts. The list's distances and energies, per Fe or Ni atom, are from rougher runs with fewer k-points, on the structure relaxed from parallel spins. With the two compared states relaxed and with the full k-points, the best other state of short period (spins opposed in none of the pairs at 3.76 Å and all at 7.54 Å) lies 28 meV per Fe or Ni atom higher. An order that turns over less often, as with two layers up and two down, or unevenly, as with one spin in four, lies closer to parallel spins, at +12.6 meV per Fe or Ni atom with the full k-points, but isn't counted as the best other state. The list leaves out further states, from +79 up."]}}